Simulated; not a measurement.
{"formula": "Mg7In4Sn", "space_group": "P-3m1", "property": "plasma frequency and Fermi velocity", "method": {"name": "r²SCAN", "program": "The DFT code and BoltzTraP2 26.3.1", "known_error": "In our tests on 28 metals, its plasma frequencies missed the measured ones by 13% in the median and were mostly too high, most of all in the magnets Fe and FeSn, at 1.7 and 2.6 times the measured."}, "notes": ["BoltzTraP2 interpolated the bands from 568 irreducible k-points. The sums over the Fermi surface are at 300 K, without spin–orbit coupling. The plasma frequency is Drude's, unscreened. All electrons are taken to have one mean free path λ, which isn't calculated. Correlations that make electrons heavier are left out."], "structure": {"cell": {"a": 3.338, "c": 29.075}, "sites": [["Mg", "1a", 0, 0, 0], ["Mg", "2c", 0, 0, 0.2518], ["Mg", "2d", "1/3", "2/3", 0.1656], ["Mg", "2d", "1/3", "2/3", 0.4175], ["In", "2d", "1/3", "2/3", 0.6649], ["In", "2d", "1/3", "2/3", 0.9174], ["Sn", "1b", 0, 0, 0.5]], "relaxed_in": "r²SCAN", "starting_structure": "a calculated one from the Alexandria database"}, "values": {"plasma_frequency_eV": 6.85, "rms_fermi_velocity_1e5_m_per_s": 10.5, "resistivity_times_mean_free_path_1e-16_ohm_m2": 12.3, "lowest_plasma_frequency_eV": 5.06, "highest_plasma_frequency_eV": 7.59, "resistivity_times_mean_free_path_along_best_axis_1e-16_ohm_m2": 10.4, "resistivity_times_mean_free_path_along_worst_axis_1e-16_ohm_m2": 18.9}, "ground_state": {"method": "r²SCAN", "program": "dft", "energy_above_hull_meV_per_atom": 87, "magnetic_order": "none"}, "notes_on_the_results": {"notes": ["The plasma frequency is 7.59 eV in the ab plane and 5.06 along c, with a root mean square of 6.85. On their own k-mesh, these sums have 0.38 states per eV and atom at the Fermi level.", "The resistivity times λ is 10.4 × 10⁻¹⁶ Ω m² in the ab plane and 18.9 along c, with a harmonic mean of 12.3."]}, "run_times": {"this_property": ["r²SCAN single point with band energies, 7 runs (12 atoms, 225 k-points): from 9 s (bands at 48 k-points) to 29 s (bands at 568 k-points) on 16 vCPUs (AMD EPYC), summing to 2.4 min.", "BoltzTraP2, band interpolation and Boltzmann transport, 4 runs (12 atoms): from 17 s (10 bands, 48 irreducible k-points) to 25 s (11 bands, 91 irreducible k-points) on 4 vCPUs (AMD EPYC), summing to 81 s.", "Together these used 44 vCPU-minutes."]}}